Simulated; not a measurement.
{"formula": "RhTe2", "space_group": "P-3m1", "property": "one free layer's structure and bands, and the energy to peel it off the crystal", "method": {"name": "r²SCAN+rVV10", "program": "dft", "known_error": "In our tests its exfoliation energies lay within the wide scatter of measurements for three crystals and 35% under the one measurement for a fourth, and of gapless layers only graphene has been compared, whose work function it put 0.3 eV too low."}, "notes": ["Energies are for each Å² that the layer has in the crystal.", "The layer's values leave out spin–orbit coupling.", "The shortest contact between the crystal's layers is Te–Te.", "The layer was relaxed with about 14 Å of vacuum between its images, keeping its symmetry, and wasn't tested for distortions or unstable vibrations. Its cell is converged to about 0.3% by its stress, with any steps made between relaxations in fixed cells.", "The space group and the ground state are the bulk crystal's, as are the sizes of the errors in the later notes, though their warnings about the method hold for the layer too.", "The remaining notes are on the crystal's structure and ground state.", "A real form can lie above another if it is made at high pressure or temperature. DFT can also misrank two forms, as r²SCAN puts rutile above anatase, and hcp Co above bcc."], "structure": {"free_layer": {"layer_group_in_its_standard_setting": "p-3m1", "cell": {"a": 3.731, "b": 3.731, "gamma": 120.0}, "columns": ["element", "x", "y", "height_Å"], "atoms": [["Rh", 0.0, 0.0, 0.0], ["Te", 0.3333, 0.6667, -1.535], ["Te", 0.6667, 0.3333, 1.535]], "relaxed_in": "r²SCAN+rVV10"}, "bulk_crystal": {"cell": {"a": 3.921, "c": 5.405}, "sites": [["Rh", "1a", 0, 0, 0], ["Te", "2d", "1/3", "2/3", 0.254]], "relaxed_in": "r²SCAN+rVV10", "starting_structure": "a calculated one from the Materials Project"}}, "values": {"exfoliation_energy_meV_per_Å2": 44.4, "exfoliation_energy_meV_per_atom": 197, "layer_band_gap_eV": 0.0, "layer_states_at_fermi_level_per_eV_per_atom": 0.55, "layer_work_function_eV": 5.21, "layer_magnetic_order": "none", "layer_thickness_between_outermost_nuclei_Å": 3.07, "layer_strain_when_freed_percent": -4.9, "layer_spacing_in_the_crystal_Å": 5.41, "shortest_contact_between_layers_Å": 3.49}, "ground_state": {"method": "r²SCAN+rVV10", "program": "dft", "energy_above_hull_meV_per_atom": 37, "magnetic_order": "none"}, "notes_on_the_results": {"notes": ["The remaining notes are on the crystal's structure and ground state.", "The crystal lies 37 meV per atom above another structure of this formula, one built by analogy with a form of IrTe₂, in space group C2/m."]}, "run_times": {"this_property": ["r²SCAN+rVV10 single point, 10 runs (3 atoms): from 6 s (196 k-points, cell with vacuum) to 54 s (2,352 k-points) on 4 vCPUs, summing to 3.9 min.", "r²SCAN+rVV10 single point (3 atoms, 2,352 k-points): 9 s on 16 vCPUs (AMD EPYC).", "r²SCAN+rVV10 relaxation in a fixed cell, 5 runs (3 atoms, 196 k-points, cell with vacuum): from 14 s to 57 s (both of those: 3 steps) on 4 vCPUs, summing to 3.3 min.", "r²SCAN+rVV10 single point with band energies (3 atoms, 225 k-points, bands at 128 k-points, cell with vacuum): 14 s on 4 vCPUs (Intel Xeon).", "Together these used 32 vCPU-minutes."]}}